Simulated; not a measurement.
{"formula": "Y2Co3IrP4", "space_group": "P-4m2", "property": "orbital make-up of the electronic states", "method": {"name": "r²SCAN, with Löwdin's projections of the states", "program": "our DFT code", "known_error": "In our tests on 61 crystals, our DFT code and VASP agreed within 0.05 eV on a centre and 1 point on a share nine times in ten, but another choice of orbitals often changes a share by 10 to 60% of itself, and typically moves a centre by 0.1 eV, or by 0.3 for an early metal's d and 0.7 for a metal's p."}, "notes": ["Our DFT code projects the states on free atoms' orbitals, made orthogonal by Löwdin's method, and our own script averages over energy, so counts and shares are approximate.", "A shell's centre is the mean energy of the middle 80% of its filled states, over all its element's atoms, and its marks are the means around their 10% and 90% points. Its count includes its share of the bonds, so a formally empty shell has one too.", "Energies are from the Fermi level, and states are counted down to −12 eV, or −17 for Y 4d and P 3p. A shell may have gaps between its marks, so its centre is a mean and needn't be a level. Weight in a distant band can pull a mark far out, and the centre too.", "Densities of states are of both spins, and are converged to about 5%, except beside narrow peaks and in dips. Those at the Fermi level are averaged over about 0.1 eV, so beside a steep edge they take in its tail.", "The rest of the states lies in shells that aren't named, such as most elements' outer s, or in no orbital, as between the atoms. Most metals' empty p shells aren't projected on, so their neighbours' counts and shares take in part of that weight.", "The d shell of Y is wide enough to take in part of the neighbours' states, so its weight in the filled states and at the Fermi level can be too high.", "These states are calculated without spin–orbit coupling, which would split Ir 5d.", "The remaining notes are on the crystal's structure and ground state.", "r²SCAN puts the magnetic metals Cr, Fe and Co too low in energy beside many of their compounds, so one that has been made can seem unstable, most of all where that element is among its competing phases."], "caution": "The crystal's structure or ground state is in some doubt; see the notes after the results.", "values": {"filled_shells": {"Y 4d": {"electrons_per_atom": 2.3, "centre_eV": -3.52, "lower_mark_eV": null, "upper_mark_eV": -0.6}, "Co 3d": {"electrons_per_atom": 8.0, "centre_eV": -2.2, "lower_mark_eV": -4.7, "upper_mark_eV": -0.9}, "Ir 5d": {"electrons_per_atom": 7.9, "centre_eV": -3.81, "lower_mark_eV": -6.3, "upper_mark_eV": -1.4}, "P 3p": {"electrons_per_atom": 3.6, "centre_eV": -5.05, "lower_mark_eV": -7.3, "upper_mark_eV": -1.7}}, "states_at_the_fermi_level_per_eV_per_atom": 0.29, "mean_states_per_eV_per_atom_in_ranges_from_the_fermi_level": {"−1.5 to 0 eV": 0.72, "−0.3 to 0 eV": 0.38, "0 to 0.3 eV": 0.32, "0 to 1.5 eV": 0.4}, "shares_at_the_fermi_level_percent": {"Co 3d": 38, "Y 4d": 21, "P 3p": 21, "Ir 5d": 10, "the rest": 11}, "states_at_the_fermi_level_per_eV_per_atom_of_its_element": {"Y 4d": 0.3, "Co 3d": 0.36, "Ir 5d": 0.29, "P 3p": 0.15}}, "structure": {"cell": {"a": 3.936, "c": 9.151}, "sites": [["Y", "2g", 0, 0.5, 0.2622], ["Co", "1a", 0, 0, 0], ["Co", "2g", 0, 0.5, 0.61], ["Ir", "1b", 0.5, 0.5, 0], ["P", "1c", 0.5, 0.5, 0.5], ["P", "1d", 0, 0, 0.5], ["P", "2g", 0, 0.5, 0.8537]], "relaxed_in": "r²SCAN", "starting_structure": "a calculated one from the Alexandria database"}, "ground_state": {"method": "r²SCAN", "program": "our DFT code", "energy_above_hull_meV_per_atom": 37, "magnetic_order": "antiferromagnetic"}, "notes_on_the_results": {"notes": ["Part of Y 4d lies far down, among the s bands, which pull its lower mark down to −10.3 eV, so that isn't given as a value.", "Within 1.5 eV of the Fermi level the density of states, per eV and atom and averaged over about 0.1 eV, is highest (1.27) at −1.35 eV. It stays above half of that from −2.68 to −0.78 eV, which reaches beyond those 1.5 eV. Within 1.5 eV of the Fermi level it is lowest (0.28) at +0.95 eV.", "The remaining notes are on the crystal's structure and ground state.", "DFT often gives a metal weak moments that the real one lacks, so this one's may not be real."]}, "run_times": {"this_property": ["Our DFT code, r²SCAN single point with density of states (20 atoms, 180 k-points, 1,071-point k-mesh for the density of states, spin-polarised): 1.9 min on 16 vCPUs (AMD EPYC)."]}}